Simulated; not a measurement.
{"formula": "EuPd3", "space_group": "Pm-3m", "property": "magnetic ordering temperature, exchange couplings and magnons", "method": {"name": "r²SCAN+U (U = 5.4 eV on Eu) linear response, with a classical Monte Carlo", "program": "The DFT code and UppASD 6.0.2"}, "notes": ["The spins are turned slightly, with all the electrons free to relax, and the energy is mapped on E = −Σ J e·e over pairs of unit vectors, so a positive J favours parallel spins.", "The Curie–Weiss temperature is much rougher than an ordering temperature, and can have the wrong sign where couplings compete.", "A coupling's neighbours are the number of such pairs that an atom of its first site has, on average.", "The remaining notes are on the crystal's structure and ground state.", "A real form can lie above another if it is made at high pressure or temperature. DFT can also misrank two forms, as r²SCAN puts rutile above anatase, and hcp Co above bcc.", "r²SCAN puts Eu's filled 4f levels too high, which narrows the gap of a compound of divalent Eu or closes it, and its volume can be 5% too small. It also binds trivalent Eu too weakly, by about 0.6 eV for each Eu atom beyond its usual error, in our test against measurement.", "r²SCAN can choose the wrong magnetic order in a metal."], "caution": "Some of these results are doubtful; see the notes after them.", "structure": {"cell": {"a": 4.153}, "sites": [["Eu", "1a", 0, 0, 0], ["Pd", "3c", 0, 0.5, 0.5]], "relaxed_in": "r²SCAN", "starting_structure": "a calculated one from the Materials Project"}, "values": {"neel_temperature_K": 14, "mean_field_temperature_K": 24, "curie_weiss_temperature_K": 9.1, "model_keeps_the_order": true, "magnon_bandwidth_meV": 4.1, "mean_spins_with_what_they_induce_μB": {"Eu": 6.86}, "chief_couplings": [{"pair": "Eu–Eu", "distance_Å": 4.15, "neighbours": 6, "spins": "33% opposed", "J_meV": 1.42}, {"pair": "Eu–Eu", "distance_Å": 5.87, "neighbours": 12, "spins": "67% opposed", "J_meV": -0.56}, {"pair": "Eu–Eu", "distance_Å": 7.19, "neighbours": 8, "spins": "opposed", "J_meV": -0.15}, {"pair": "Eu–Eu", "distance_Å": 9.29, "neighbours": 24, "spins": "33% opposed", "J_meV": 0.02}, {"pair": "Eu–Eu", "distance_Å": 12.46, "neighbours": 24, "spins": "33% opposed", "J_meV": 0.04}, {"pair": "Eu–Eu", "distance_Å": 12.46, "neighbours": 6, "spins": "33% opposed", "J_meV": -0.02}]}, "measured": ["Measurements find no magnetic order, on single crystals and polycrystals (quoted by Kölsch et al., arXiv:2306.05355, 2023)."], "ground_state": {"method": "r²SCAN", "program": "dft", "energy_above_hull_meV_per_atom": 42, "magnetic_order": "antiferromagnetic"}, "notes_on_the_results": {"notes": ["Europium's couplings are weak, so they can be sensitive to the PAW data, to the U, and to the orbitals on which that acts, which here are orthogonalised pseudo-atomic ones.", "In this calculation it is a metal.", "All of one atom's couplings add up to: Eu +5.79 meV. In such a sum each counts as positive where it favours this order. The model fades them out between 12 and 24 Å, and each sum is of the faded ones, though the chief couplings are given whole. Pairs that the crystal's symmetry relates have different couplings in this order, which no Heisenberg model on a rigid lattice would give. The couplings are therefore averaged, and then add up to: Eu +6.23 meV. In the model, parallel spins lie 1.9 meV per spin above this order, with the structure held.", "In the model this order is stable against every small turn, so no spiral, canting or other order lies lower. That is for the averaged couplings. With those that were calculated, a small turn lowers this order's energy. But the DFT code, with all the couplings that its k-mesh gives and none faded out, warned that the order is unstable. So it is doubtful that the order holds, though the model keeps it.", "Couplings that oppose this order cancel 53% of those that favour it. The Monte Carlo's figure is sensitive to errors in that share.", "The magnons are from linear spin-wave theory without anisotropy, and long waves travel at 0.46 km/s in the fastest direction. The long waves' speed in the slowest direction couldn't be settled. But the long waves depend too much on distant couplings for that to be given as a value. The higher magnons would be broadened by the electrons' spin flips.", "The response is on a k-mesh of 576 points, with a smearing of 0.1 eV.", "A metal's distant couplings converge slowly. In our test on 142 metals of up to 16 atoms, by the force theorem, a k-mesh 1.5 times as fine, with the couplings faded out by 36 Å, changed the mean-field temperature by a median 1%. It changed those stiffnesses and magnon speeds that we would give as values by a median 3%, and one in ten by over 14%, and it reversed the order's stability against small turns in 9 of the metals.", "The remaining notes are on the crystal's structure and ground state.", "The crystal lies 42 meV per atom above another structure of this formula, one built by analogy with a form of PrNi₃, in space group R-3m."]}, "run_times": {"this_property": ["r²SCAN+U single point (8 atoms, 100 k-points, spin-polarised, light settings): 14 s on 4 vCPUs (AMD EPYC).", "r²SCAN+U single point with exchange couplings (8 atoms, 576 k-points, spin-polarised): 8.7 min on 8 vCPUs (Intel Xeon).", "UppASD, classical Heisenberg Monte Carlo temperature scan with the model's ground state and spin waves (2 spins and 798 couplings per cell, supercells of some thousands of spins): 5.6 min on 2 vCPUs (Intel Xeon).", "Together these used 82 vCPU-minutes."]}}